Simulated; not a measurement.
{"formula": "Ge2SiO6", "space_group": "C2/c", "property": "vacancy", "of": {"defect": "O vacancy", "site": ["O", "8f", 0.2485, 0.0496, 0.7076], "charge": 0}, "method": {"name": "r²SCAN supercell, relaxed in a fixed cell", "program": "dft", "known_error": "In 25 pure metals the vacancy's energy was 0.3 eV from the measured one on average and up to 1.1 eV off, and O's in twelve oxides 0.8 eV and up to 1.9; no alloy or metallic compound was checked, and of magnetic compounds only two oxides, whose O vacancies were 0.3 and 0.9 eV too high."}, "notes": ["It is in a supercell of 72 atoms that repeats every 10.6 Å.", "In the compound the chemical potential of O is at most its element's, and wherever it is lower, the vacancy costs less by as much.", "Only the neutral defect was calculated, though in a crystal with a gap a charged one may cost less.", "An element's sites are numbered in the order in which the structure lists them.", "The remaining notes are on the crystal's structure and ground state.", "The crystal's structure is within 0.1 Å of space group Ibam.", "The gap in r²SCAN is typically 20 to 30% too narrow, by our tests."], "values": {"formation_energy_with_its_atom_put_in_its_element_eV": 3.2, "the_same_with_no_atom_moved_eV": 4.37, "element_as": "O₂ molecules", "change_of_net_moment_muB": 0.0}, "structure": {"cell": {"a": 10.689, "b": 11.198, "c": 5.162, "beta": 118.77}, "sites": [["Ge", "8f", 0.2495, 0.0839, 0.378], ["Si", "4e", 0, 0.2509, 0.25], ["O", "8f", 0.0983, 0.3329, 0.537], ["O", "8f", 0.0989, 0.169, 0.1604], ["O", "8f", 0.2485, 0.0496, 0.7076]], "relaxed_in": "r²SCAN", "starting_structure": "a calculated one from the Alexandria database"}, "ground_state": {"method": "r²SCAN", "program": "dft", "energy_above_hull_meV_per_atom": 76, "magnetic_order": "none"}, "notes_on_the_results": {"notes": ["Of the sites that DFT relaxed, the cheapest is O3.", "Relaxing moves the nearest atoms: 2 Ge by 0.23 to 0.34 Å inwards. The distances that shorten by 0.4 Å or more, to under 3.6 Å, are 1 Ge–Ge from 3.19 to 2.49 Å and 2 Ge–O from 3.87 to 3.44 Å.", "The crystal's gap in r²SCAN is 4.66 eV, and the vacancy leaves no level deep in it, and no free electrons or holes. Its filled levels lie in the valence band or near it, so any electrons that it frees lie that low, which doesn't rule out a deep donor.", "A learned potential (PET-OMat) gave DFT its first guesses, and found no other low minimum by pushing the atoms around this vacancy. From the undistorted crystal, DFT reached the same energy. Also relaxed: O1, 1.09 eV higher (its largest move is Ge's 0.45 Å, its shortest new contact is Ge–Si at 2.47 Å and its highest filled level lies about 0.5 eV above the valence band); O2, 1.09 eV higher (its largest move is Ge's 0.46 Å, its shortest new contact is Ge–Si at 2.47 Å and its highest filled level lies about 0.5 eV above the valence band)."]}, "run_times": {"this_property": ["The learned potential PET-OMat, relaxations of a supercell with a vacancy (71 atoms, 3 defect positions): 1.8 min on 16 vCPUs (Intel Xeon).", "r²SCAN relaxation in a fixed cell, 7 runs (6 k-points): from 17 s (71 atoms, 7 steps) to 31 s (71 atoms, 8 steps) on 16 vCPUs (AMD EPYC), summing to 2.7 min.", "r²SCAN single point, 17 runs: from 11 s (71 atoms, 6 k-points) to 29 s (72 atoms, 18 k-points) on 16 vCPUs (AMD EPYC), summing to 5.8 min.", "r²SCAN single point, 2 runs (18 atoms): 8 s (24 k-points) and 11 s (72 k-points) on 4 vCPUs (AMD EPYC).", "Together these used 2.8 vCPU-hours.", "Its runs, timed or not, include those on the perfect crystal, but not any shared ones behind its element's energy."]}}